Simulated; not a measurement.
{"material": "Hf0.5Zr0.5O2 with Al on 6.25% of the cation sites and compensating vacancies on 1.56% of the O sites, stress-free", "series": ["Fluorite oxides with 2 Al on cation sites and 1 anion vacancy, in a cell of 32 formula units, stress-free: the host changes", "Hf0.5Zr0.5O2 with 2 X on cation sites and 1 anion vacancy, in a cell of 32 formula units, stress-free: the element X changes", "Hf0.5Zr0.5O2 with 2n Al on cation sites and n anion vacancies, in a cell of 32 formula units, stress-free: the number n changes"], "method": "Plane-wave PAW DFT in our DFT code, with static nuclei, in a neutral periodic cell of 32 formula units, Hf15Zr15Al2O63. Structures were searched with the learned potential PET-MAD, which also proposed the steps, and relaxed on r²SCAN+rVV10's forces at the k-point (¼, ¼, ¼). Values in r²SCAN, PBEsol and LDA are each relaxed again in that functional, on its own lattice, and HSE06's are single points on the r²SCAN+rVV10 structures. Energies, gaps and charges are taken on four k-points that include Γ, after a search for lower electronic states, which also tries spin in the main method, and in the others if the gap is narrow. A gap is between the last filled and the first empty level there, a defect's included. The smooth cutoff is centred at 570 eV, or 510 eV in HSE06. The cell's edges are free and its angles held. The polar phase's long axis is a, its polar and spacer layers alternate along b, and its polar axis is c. Space groups are those of the pure oxides. The starting state was tested for a plateau by relaxing its atoms further, towards 0.001 eV/Å, and then its cell if they moved, and any fall of over 0.5 meV per formula unit was kept. The reversed states and any minimum on a route weren't tested so. The cations are in one fixed quasi-random arrangement. Coordinations are Hoppe's effective ones, with their weighted bond lengths. The dopants' and vacancies' sites aren't searched again in the reversed state, so it can differ in energy. Uniform reversal is a climbing elastic band on which the rows of anions along c are held in step, as is the ions' net shift along a and b. The atoms are otherwise free. A barrier is its top over the starting state. That top wasn't tested for a second unstable direction, so a lower way may lie beside it. The polarisation is half the charge that a reversal moves along c, by Berry phases. Those phases, and the images' and the reversed state's energies, are at (¼, ¼, ¼). The steepest slope is the field along c at which the band's own path would run downhill throughout. Nothing is relaxed in a field, so it only estimates the intrinsic coercive field. Real films switch by nuclei and moving walls, at lower fields. The free path holds no atoms, and its barrier depends on the cell's size. It was searched with PET-MAD, on which its way between the saddles rests. The other methods have only the saddle that is highest in the main one.", "known_errors": ["The checks against measurements give mean differences, for r²SCAN+rVV10 unless another method is named. Our marks were set beforehand. A value's is in brackets, and changes between compositions or stresses have to be within 50% of their size, with 80% going the right way.", "The polarisation by the tetragonal route, against spontaneous ones inferred from Y-doped HfO2 films: 12% off on 3 values (mark 20%). This met our marks.", "That polarisation, against √3 times the remanent one of (111) HfO2 films with Ce, Y or Zr: 2.1 times as large on 5 values (mark 20%); the changes are 46% off; 2 of 2 go the right way. This missed our marks. A remanent value counts only the part of a film that is polar and switches.", "The steepest slope of a uniform reversal's energy against its polarisation, on the route where it's least, against the coercive fields along c of (111) HfO2 films with Ce, Y or Zr: 7.7 times as large on 5 values (mark 50%). This missed our marks. Films switch by nuclei and moving walls.", "Barriers have no measured values. Other dopants weren't checked, nor the effects of vacancies or strain.", "VASP's r²SCAN+rVV10 differs by 4% on 22 barriers (of 74 meV per formula unit on average).", "In undoped crystals, on 24 barriers (of 106 meV per formula unit on average), the differences from the RPA are 5% for r²SCAN+rVV10, 7% for r²SCAN, 5% for PBEsol, 9% for LDA and 12% for HSE06.", "The free path is searched twice, the second time harder, and the lower sound one is kept. ", "Our DFT code warns that the Berry phases' mesh is coarse, but 2×2×4 k-points changed 15 polarisations by 0.3% at most.", "Another quasi-random arrangement of the dopants changed 48 uniform barriers by 11% on average, and 37 meV per formula unit at most."], "starting_state": {"r²SCAN+rVV10": {"a_b_c_A": [5.24, 5.019, 5.052], "volume_per_cation_site_A3": 33.21, "by_element": {"Al": {"coordination": 5.0, "bond_A": 1.899, "bader_charge_e": 2.59}, "Hf": {"coordination": 6.6, "bond_A": 2.126, "bader_charge_e": 2.73}, "Zr": {"coordination": 6.5, "bond_A": 2.135, "bader_charge_e": 2.69}, "O": {"coordination": 3.3, "bond_A": 2.113, "bader_charge_e": -1.37}}, "mean_anion_shifts_from_fluorite_A": {"tetragonal_along_a": 0.354, "polar_along_c": 0.235, "antipolar_along_c": 0.246}}, "gap_eV": {"r²SCAN+rVV10": 4.05, "HSE06": 5.17}}, "uniform_reversal": {"by the tetragonal structure": {"motion": "The threefold oxygens go back through their fluorite sites, and the same layers end polar.", "barrier_meV_per_formula_unit": {"r²SCAN+rVV10": 49.2, "r²SCAN": 45.8, "PBEsol": 45.9, "LDA": 48.1, "HSE06": 44.7}, "polarisation_uC_per_cm2": {"r²SCAN+rVV10": 43.1, "r²SCAN": 40.6, "PBEsol": 44.4, "LDA": 47.0}, "steepest_slope_as_a_field_there_and_back_MV_per_cm": {"r²SCAN+rVV10": [9.3, 5.6], "r²SCAN": [9.1, 5.1], "PBEsol": [9.5, 5.8], "LDA": [8.7, 5.7]}, "reversed_state's_energy_meV_per_formula_unit": {"r²SCAN+rVV10": 37.9, "r²SCAN": 35.7, "PBEsol": 33.6, "LDA": 37.7}, "r²SCAN+rVV10": {"tetragonal_minimum": "a distorted one, in which only 61% of the Hf and Zr that could have eight bonds keep them", "anions'_mean_travel_against_the_cations_A": 0.463, "effective_charge_of_an_anion_over_that_travel_e": -1.96, "images": {"charge_switched_uC_per_cm2": [0.0, 6.4, 12.8, 18.5, 23.1, 35.0, 46.1, 52.5, 61.4, 70.9, 75.2, 80.1, 86.1], "energy_meV_per_formula_unit": [0.0, 6.0, 18.1, 26.6, 28.6, 22.3, 16.8, 23.4, 39.9, 49.4, 47.5, 42.1, 37.9], "largest_force_left_eV_per_A": 0.03}}, "top": {"r²SCAN+rVV10": {"a_b_c_A": [5.244, 5.045, 5.056], "volume_per_cation_site_A3": 33.45, "by_element": {"Al": {"coordination": 4.6, "bond_A": 1.894, "bader_charge_e": 2.59}, "Hf": {"coordination": 6.2, "bond_A": 2.115, "bader_charge_e": 2.73}, "Zr": {"coordination": 6.1, "bond_A": 2.119, "bader_charge_e": 2.68}, "O": {"coordination": 3.1, "bond_A": 2.101, "bader_charge_e": -1.37}}, "mean_anion_shifts_from_fluorite_A": {"tetragonal_along_a": 0.34, "polar_along_c": -0.142, "antipolar_along_c": -0.147}}, "gap_eV": {"r²SCAN+rVV10": 4.05, "HSE06": 5.18}}}, "with the layers changing roles": {"motion": "The spacer layers turn polar as the polar ones turn into spacers. Halfway is the Pbcn structure, or the tetragonal one where the antipolar shift vanishes.", "barrier_meV_per_formula_unit": {"r²SCAN+rVV10": 43.1, "r²SCAN": 40.9, "PBEsol": 42.8, "LDA": 44.0, "HSE06": 40.6}, "polarisation_uC_per_cm2": {"r²SCAN+rVV10": 43.2, "r²SCAN": 40.6, "PBEsol": 44.6, "LDA": 47.1}, "steepest_slope_as_a_field_there_and_back_MV_per_cm": {"r²SCAN+rVV10": [9.6, 6.0], "r²SCAN": [9.3, 6.0], "PBEsol": [9.4, 6.1], "LDA": [8.0, 6.0]}, "reversed_state's_energy_meV_per_formula_unit": {"r²SCAN+rVV10": 24.4, "r²SCAN": 22.9, "PBEsol": 23.5, "LDA": 26.8}, "antipolar_shift_near_halfway_A": {"r²SCAN+rVV10": 0.06, "r²SCAN": 0.06, "PBEsol": 0.05, "LDA": 0.04}, "r²SCAN+rVV10": {"anions'_mean_travel_against_the_cations_A": 0.465, "effective_charge_of_an_anion_over_that_travel_e": -1.96, "images": {"charge_switched_uC_per_cm2": [0.0, 3.3, 7.6, 12.4, 16.4, 22.5, 30.4, 47.1, 62.6, 63.3, 66.5, 71.6, 76.5, 81.5, 86.4], "energy_meV_per_formula_unit": [0.0, 1.4, 6.4, 14.3, 22.2, 28.9, 30.1, 33.5, 43.1, 43.1, 42.2, 38.2, 32.2, 26.9, 24.4], "largest_force_left_eV_per_A": 0.07}}, "top": {"r²SCAN+rVV10": {"a_b_c_A": [5.229, 5.045, 5.052], "volume_per_cation_site_A3": 33.32, "by_element": {"Al": {"coordination": 4.8, "bond_A": 1.888, "bader_charge_e": 2.59}, "Hf": {"coordination": 6.2, "bond_A": 2.114, "bader_charge_e": 2.73}, "Zr": {"coordination": 6.2, "bond_A": 2.128, "bader_charge_e": 2.69}, "O": {"coordination": 3.1, "bond_A": 2.101, "bader_charge_e": -1.37}}, "mean_anion_shifts_from_fluorite_A": {"tetragonal_along_a": 0.322, "polar_along_c": -0.098, "antipolar_along_c": 0.118}}, "gap_eV": {"r²SCAN+rVV10": 4.15, "HSE06": 5.27}}}, "across the cation planes": {"motion": "The threefold oxygens go on through a plane of cations, by the Pbcm structure. That moves charge the opposite way to the other two routes.", "barrier_meV_per_formula_unit": {"r²SCAN+rVV10": 141.4, "r²SCAN": 154.7, "PBEsol": 140.3, "LDA": 136.0, "HSE06": 170.8}, "polarisation_uC_per_cm2": {"r²SCAN+rVV10": 72.8, "r²SCAN": 74.4, "PBEsol": 71.6, "LDA": 71.3}, "steepest_slope_as_a_field_there_and_back_MV_per_cm": {"r²SCAN+rVV10": [17.6, 14.8], "r²SCAN": [18.4, 15.4], "PBEsol": [17.7, 15.2], "LDA": [18.5, 16.1]}, "reversed_state's_energy_meV_per_formula_unit": {"r²SCAN+rVV10": 12.6, "r²SCAN": 12.2, "PBEsol": 10.9, "LDA": 11.5}, "r²SCAN+rVV10": {"anions'_mean_travel_against_the_cations_A": 0.76, "effective_charge_of_an_anion_over_that_travel_e": -2.02, "images": {"charge_switched_uC_per_cm2": [0.0, 7.4, 17.5, 32.1, 51.3, 76.4, 94.5, 111.8, 126.5, 137.9, 145.7], "energy_meV_per_formula_unit": [0.0, 7.5, 36.5, 83.0, 120.5, 141.3, 128.3, 94.5, 52.1, 21.3, 12.6], "largest_force_left_eV_per_A": 0.04}}, "top": {"r²SCAN+rVV10": {"a_b_c_A": [5.243, 4.951, 4.992], "volume_per_cation_site_A3": 32.39, "by_element": {"Al": {"coordination": 5.1, "bond_A": 1.919, "bader_charge_e": 2.59}, "Hf": {"coordination": 6.3, "bond_A": 2.118, "bader_charge_e": 2.72}, "Zr": {"coordination": 6.2, "bond_A": 2.126, "bader_charge_e": 2.67}, "O": {"coordination": 3.1, "bond_A": 2.094, "bader_charge_e": -1.36}}, "mean_anion_shifts_from_fluorite_A": {"tetragonal_along_a": 0.363, "polar_along_c": 0.627, "antipolar_along_c": 0.627}}, "gap_eV": {"r²SCAN+rVV10": 3.77, "HSE06": 4.91}}}}, "easiest_uniform_route": {"r²SCAN+rVV10": "with the layers changing roles", "r²SCAN": "with the layers changing roles", "PBEsol": "with the layers changing roles", "LDA": "with the layers changing roles", "HSE06": "with the layers changing roles"}, "lowest_free_path_found": {"search": "PET-MAD relaxed 14 paths, towards 3 reversed states. The one that was kept, by its r²SCAN+rVV10 top, began as the route with the layers changing roles, taken as a moving front. It has 2 high summits in PET-MAD, of which r²SCAN+rVV10 refined 1.", "barrier_meV_per_formula_unit": {"r²SCAN+rVV10": 30.4, "r²SCAN": 28.5, "PBEsol": 30.3, "LDA": 31.4, "HSE06": 27.5}, "r²SCAN+rVV10": {"barrier_eV_per_cell": 0.97, "barrier_over_the_lowest_uniform_one": 0.71, "rows_of_oxygen_at_the_top": {"under a fifth of the way": 1, "on their way": 5, "over four fifths of the way": 10}}, "top": {"r²SCAN+rVV10": {"a_b_c_A": [5.236, 5.035, 5.061], "volume_per_cation_site_A3": 33.36, "by_element": {"Al": {"coordination": 4.5, "bond_A": 1.862, "bader_charge_e": 2.59}, "Hf": {"coordination": 6.4, "bond_A": 2.12, "bader_charge_e": 2.73}, "Zr": {"coordination": 6.3, "bond_A": 2.129, "bader_charge_e": 2.69}, "O": {"coordination": 3.1, "bond_A": 2.103, "bader_charge_e": -1.37}}, "mean_anion_shifts_from_fluorite_A": {"tetragonal_along_a": 0.338, "polar_along_c": -0.141, "antipolar_along_c": 0.165}}, "gap_eV": {"r²SCAN+rVV10": 4.06, "HSE06": 5.17}}}, "changes": {"from": "Hf0.5Zr0.5O2, stress-free", "the barrier to uniform reversal by the tetragonal structure, in meV per formula unit": {"r²SCAN+rVV10": -13.0, "r²SCAN": -15.3, "PBEsol": -13.3, "LDA": -8.8, "HSE06": -14.7, "methods_agree_on_the_sign": "yes"}, "the barrier to uniform reversal with the layers changing roles, in meV per formula unit": "Not compared, as the two cases' bands pass by different structures halfway.", "the barrier to uniform reversal across the cation planes, in meV per formula unit": {"r²SCAN+rVV10": -6.8, "r²SCAN": -7.1, "PBEsol": -12.1, "LDA": -12.3, "HSE06": -10.7, "methods_agree_on_the_sign": "yes"}, "the barrier on the lowest free path found, in meV per formula unit": {"methods_agree_on_the_sign": "yes", "note": "The two paths lead to different reversed states, by different routes, which the methods can rank differently."}, "the polarisation that reverses by the tetragonal structure, in μC/cm²": {"r²SCAN+rVV10": -10.7, "r²SCAN": -11.4, "PBEsol": -10.1, "LDA": -9.7, "methods_agree_on_the_sign": "yes"}, "the polarisation that reverses across the cation planes, in μC/cm²": {"r²SCAN+rVV10": 5.5, "r²SCAN": 5.9, "PBEsol": 4.6, "LDA": 4.6, "methods_agree_on_the_sign": "yes"}}, "r²SCAN+rVV10_structure_at_the_top_with_the_layers_changing_roles": {"cell_A": [[10.458, 0.0, 0.0], [0.0, 10.091, 0.0], [0.0, 0.0, 10.104]], "fractional_positions": {"Al": "0.9970 0.0008 0.0106; 0.2234 0.5059 0.2716", "Hf": "0.0106 0.9958 0.5283; 0.9933 0.2463 0.7765; 0.0146 0.4942 0.5173; 0.9969 0.7592 0.2645; 0.2618 0.2630 0.5183; 0.2617 0.7376 0.5016; 0.4992 0.2530 0.2776; 0.4870 0.2589 0.7840; 0.5107 0.4994 0.0313; 0.5144 0.4931 0.5243; 0.4969 0.7454 0.2728; 0.7352 0.9949 0.7748; 0.7572 0.2476 0.0239; 0.7616 0.2489 0.5262; 0.7563 0.7558 0.0262", "Zr": "0.9971 0.2425 0.2583; 0.0076 0.5027 0.0201; 0.9783 0.7525 0.7667; 0.2399 0.0095 0.2666; 0.2570 0.0178 0.7545; 0.2599 0.2763 0.0388; 0.2430 0.5006 0.7692; 0.2572 0.7502 0.0287; 0.5008 0.9966 0.0283; 0.5036 0.9922 0.5220; 0.4833 0.7540 0.7744; 0.7449 0.9959 0.2745; 0.7534 0.4941 0.2736; 0.7408 0.4904 0.7748; 0.7570 0.7487 0.5193", "O": "0.1560 0.1395 0.1401; 0.0858 0.1100 0.3780; 0.1597 0.1190 0.6172; 0.0812 0.0835 0.8744; 0.1034 0.3852 0.1528; 0.1650 0.3823 0.3963; 0.1042 0.3659 0.6482; 0.1429 0.3738 0.8985; 0.1653 0.6204 0.1402; 0.0924 0.6169 0.3754; 0.1609 0.6131 0.6232; 0.0929 0.6421 0.8886; 0.0953 0.8794 0.1028; 0.1492 0.8649 0.3837; 0.1023 0.8778 0.6699; 0.4077 0.1479 0.1289; 0.3415 0.1252 0.3866; 0.4072 0.1275 0.6422; 0.3284 0.1575 0.8796; 0.3505 0.4056 0.1670; 0.4161 0.3571 0.4190; 0.3551 0.3790 0.6559; 0.3946 0.3931 0.9063; 0.4183 0.6563 0.1112; 0.3397 0.6142 0.3655; 0.4110 0.6324 0.6244; 0.3315 0.6458 0.8727; 0.3501 0.8913 0.1451; 0.4001 0.8647 0.3954; 0.3482 0.8766 0.6357; 0.3751 0.8918 0.8919; 0.6576 0.1095 0.1267; 0.5882 0.1078 0.3769; 0.6637 0.1032 0.6220; 0.5789 0.1052 0.8745; 0.6056 0.3655 0.1501; 0.6579 0.3664 0.3991; 0.6042 0.3593 0.6503; 0.6422 0.3616 0.9015; 0.6635 0.6091 0.1255; 0.5941 0.6081 0.3765; 0.6664 0.6021 0.6219; 0.5803 0.6042 0.8699; 0.6006 0.8657 0.1471; 0.6474 0.8648 0.3965; 0.5994 0.8622 0.6481; 0.6382 0.8631 0.8992; 0.9117 0.1192 0.1145; 0.8385 0.1404 0.3731; 0.9137 0.1342 0.6270; 0.8284 0.1454 0.8663; 0.8554 0.3703 0.1463; 0.9079 0.3801 0.3939; 0.8561 0.3761 0.6497; 0.8972 0.3818 0.8980; 0.9103 0.6320 0.1291; 0.8452 0.6408 0.3727; 0.9115 0.6326 0.6243; 0.8343 0.6380 0.8777; 0.8471 0.8668 0.1599; 0.9028 0.8827 0.4003; 0.8484 0.8788 0.6493; 0.8978 0.8886 0.9067"}}, "run_times": ["tighter r²SCAN+rVV10 relaxations of the phases in our DFT code, 12 runs (95 atoms): 90 to 422 s each on 8 vCPUs (Intel Xeon).", "one route's r²SCAN+rVV10 relaxations and elastic bands in our DFT code, with starts and steps from PET-MAD, 4 runs (95 atoms): 816 to 2,146 s each on 4 vCPUs (AMD EPYC).", "one route's r²SCAN+rVV10 relaxations and elastic bands in our DFT code, with starts and steps from PET-MAD (95 atoms): 1,636 s on 8 vCPUs (AMD EPYC).", "a search for paths with PET-MAD, and its r²SCAN+rVV10 saddles in our DFT code, 2 runs (95 atoms): 1,018 to 1,263 s each on 16 vCPUs (AMD EPYC).", "r²SCAN+rVV10 single points in our DFT code, with a search for lower electronic states and Bader charges (95 atoms): 983 s on 16 vCPUs (AMD EPYC).", "the phases, bands and saddle relaxed again in r²SCAN, in our DFT code, with steps from PET-MAD (95 atoms): 1,721 s on 8 vCPUs (AMD EPYC).", "tighter r²SCAN relaxations of the phases in our DFT code (95 atoms): 979 s on 8 vCPUs (Intel Xeon).", "r²SCAN single points in our DFT code, with a search for lower electronic states (95 atoms): 508 s on 16 vCPUs (Intel Xeon 6975P-C).", "the phases, bands and saddle relaxed again in PBEsol, in our DFT code, with steps from PET-MAD (95 atoms): 1,500 s on 8 vCPUs (AMD EPYC).", "tighter PBEsol relaxations of the phases in our DFT code (95 atoms): 534 s on 8 vCPUs (Intel Xeon).", "PBEsol single points in our DFT code, with a search for lower electronic states (95 atoms): 118 s on 16 vCPUs (AMD EPYC).", "the phases, bands and saddle relaxed again in LDA, in our DFT code, with steps from PET-MAD (95 atoms): 1,405 s on 8 vCPUs (AMD EPYC).", "tighter LDA relaxations of the phases in our DFT code (95 atoms): 415 s on 8 vCPUs (Intel Xeon).", "LDA single points in our DFT code, with a search for lower electronic states (95 atoms): 83 s on 16 vCPUs (AMD EPYC).", "HSE06 single points in our DFT code, with a search for lower electronic states (95 atoms): 70 s on one H200.", "r²SCAN+rVV10 single points in our DFT code, with a search for lower electronic states and Berry phases (95 atoms): 1,221 s on 16 vCPUs (AMD EPYC).", "r²SCAN single points in our DFT code, with a search for lower electronic states and Berry phases (95 atoms): 1,318 s on 16 vCPUs (AMD EPYC).", "PBEsol single points in our DFT code, with a search for lower electronic states and Berry phases (95 atoms): 329 s on 16 vCPUs (AMD EPYC).", "LDA single points in our DFT code, with a search for lower electronic states and Berry phases (95 atoms): 293 s on 16 vCPUs (AMD EPYC).", "r²SCAN+rVV10 single points in our DFT code, with a search for lower electronic states, 2 runs (95 atoms): 192 to 195 s each on 8 vCPUs (AMD EPYC)."]}